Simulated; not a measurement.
{"formula": "V14FeRu", "space_group": "P4/mmm", "property": "relaxed structure and formation energy", "method": {"name": "r²SCAN", "program": "dft", "known_error": "On magnetic metals in our tests, it missed measured formation enthalpies by 0.08 eV per atom and volumes by 2% on average. Its competing phases and elements may have used any of our builds. Put on one zero, their energies agreed within 0.13 meV per atom in nine of ten, but about one magnetic run in fifty ended in another state."}, "notes": ["A learned potential took the relaxation's first steps, and DFT finished it. No distortion of lower symmetry was looked for, except any that an order of spins or orbitals brings, so the crystal may be unstable against one.", "The hull is built from a list of measured and predicted phases of these elements, in the same method. Most of those were relaxed by a learned potential and then loosely by DFT, which in a few left the potential's cell as it was.", "In our tests the cohesive energies of 22 transition metals missed by 0.4 eV per atom on average, and a compound carries its elements' errors in proportion.", "The states at the Fermi level are averaged over about 0.1 eV.", "A label such as V1 counts that element's sites, in the structure's order.", "The formation energy is relative to bcc V, ferromagnetic bcc Fe and hcp Ru.", "Our list of phases has no other structure of this formula, so none was compared.", "r²SCAN puts the magnetic metals Cr, Fe and Co too low in energy beside many of their compounds, so one that has been made can seem unstable, most of all where that element is among its competing phases. In our tests, the formation energies of CoSb, Co₂P, Zr₂Co, HfCo₂, FeGe, FeSi and Cr₃Si lay about 0.1 to 0.2 eV per atom above measured ones, but those of Pt's alloys with Cr or Fe (CrPt₃, FePt, FePt₃ and Fe₃Pt) lay about as far below.", "r²SCAN can give a metal moments that are too large, or that the real one lacks, and can choose the wrong order."], "structure": {"cell": {"a": 5.909, "c": 5.965}, "sites": [["V", "1a", 0, 0, 0], ["V", "1c", 0.5, 0.5, 0], ["V", "2e", 0, 0.5, 0.5], ["V", "2f", 0, 0.5, 0], ["V", "8r", 0.2483, 0.2483, 0.2526], ["Fe", "1b", 0, 0, 0.5], ["Ru", "1d", 0.5, 0.5, 0.5]], "relaxed_in": "r²SCAN", "before_relaxation": {"source": "a calculated one from the Alexandria database", "space_group": "P4/mmm", "cell": {"a": 5.926, "c": 5.97}, "sites": [["V", "1a", 0, 0, 0], ["V", "1c", 0.5, 0.5, 0], ["V", "2e", 0, 0.5, 0.5], ["V", "2f", 0, 0.5, 0], ["V", "8r", 0.2473, 0.2473, 0.2523], ["Fe", "1b", 0, 0, 0.5], ["Ru", "1d", 0.5, 0.5, 0.5]]}}, "values": {"formation_energy_eV_per_atom": -0.109, "energy_above_hull_meV_per_atom": 14, "cohesive_energy_eV_per_atom": 4.88, "band_gap_eV": 0.0, "states_at_fermi_level_per_eV_per_atom": 1.21, "unenhanced_sommerfeld_coefficient_mJ_per_K2_per_mol_of_atoms": 2.85, "density_g_per_cm3": 6.94, "volume_Å3_per_atom": 13.01, "magnetic_order": "ferrimagnetic", "kind_of_order_is_decided_in_this_method": true, "net_moment_μB_per_formula_unit": 0.5, "dimensions_of_bonding": 3, "is_polar": false, "nearest_neighbours_Å": {"V–Fe": 2.55, "V–V": 2.56, "V–Ru": 2.57}, "neighbours": {"V1": "12 V (8 at 2.56 and 4 at 2.95 Å) and 2 Fe at 2.98 Å", "V2": "12 V (8 at 2.59 and 4 at 2.95 Å) and 2 Ru at 2.98 Å", "V3": "10 V (8 at 2.56 and 2 at 2.98 Å), 2 Fe at 2.95 Å and 2 Ru at 2.95 Å", "V4": "14 V (8 at 2.58, 4 at 2.95 and 2 at 2.98 Å)", "V5": "1 Fe at 2.55 Å, 12 V (6 at 2.56 to 2.59 and 6 at 2.93 to 3.01 Å) and 1 Ru at 2.57 Å", "Fe": "14 V (8 at 2.55, 4 at 2.95 and 2 at 2.98 Å)", "Ru": "14 V (8 at 2.57, 4 at 2.95 and 2 at 2.98 Å)"}, "lowest_mixture_of_other_formulas": [{"formula": "V7Ru", "space_group": "I4/mmm", "share_of_atoms": 0.5, "formation_energy_eV_per_atom": -0.198, "structure_is_from": "Alexandria"}, {"formula": "V17Fe", "space_group": "Cmmm", "share_of_atoms": 0.321, "formation_energy_eV_per_atom": -0.027, "structure_is_from": "our own calculations"}, {"formula": "V3Fe", "space_group": "P4/mmm", "share_of_atoms": 0.179, "formation_energy_eV_per_atom": -0.085, "structure_is_by_analogy": true}], "energy_above_that_mixture_meV_per_atom": 14}, "run_times": {"relaxation_and_ground_state": ["The learned potential PET-OMat, first guess at the structure, which DFT may not use (16 atoms): 9 s on 4 vCPUs (AMD EPYC).", "r²SCAN single point, 7 runs (16 atoms): from 19 s (250 k-points, light settings) to 52 s (200 k-points, spin-polarised, light settings) on 4 vCPUs (AMD EPYC), summing to 4.4 min.", "r²SCAN single point, 19 runs (16 atoms): from 11 s to 78 s (both of those: 250 k-points, spin-polarised, light settings) on 16 vCPUs (AMD EPYC), summing to 8.8 min.", "r²SCAN relaxation, 8 runs (16 atoms): from 10 s (200 k-points, 5 steps) to 99 s (1,008 k-points, spin-polarised, 7 steps) on 16 vCPUs, summing to 5.9 min.", "r²SCAN single point (16 atoms, 200 k-points, spin-polarised, light settings): 2.1 min on 16 vCPUs (AMD EPYC).", "r²SCAN single point with band energies (16 atoms, 1,008 k-points, bands at 123 k-points, spin-polarised): 43 s on 16 vCPUs (AMD EPYC).", "Together these used 5.0 vCPU-hours."]}}